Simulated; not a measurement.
{"formula": "Ag2HgAuCl6", "space_group": "P1", "property": "magnetic ordering temperature, exchange couplings and magnons", "method": {"name": "r²SCAN+rVV10 fit to collinear orders' energies, with a classical Monte Carlo", "program": "The DFT code and UppASD 6.0.2", "known_error": "On insulators in our tests, it came within a quarter of the measured ordering temperature for 8 of 17, and was mostly too high."}, "notes": ["The couplings are from the energies of collinear orders, with the relaxed crystal held. 18 runs were made, in cells of up to 40 atoms. The k-meshes have 24 to 48 points.", "The Curie–Weiss temperature is much rougher than an ordering temperature, and can have the wrong sign where couplings compete.", "With the same couplings, quantum spins S would have mean-field and Curie–Weiss temperatures (S + 1)/S times as large as these classical ones.", "The values leave out spin–orbit coupling.", "The remaining notes are on the crystal's structure and ground state.", "Without a U, the gap in r²SCAN+rVV10 of a compound with moments on an open d shell can be several times too narrow.", "r²SCAN+rVV10 can choose the wrong magnetic order, or give one to a crystal that really has none."], "caution": "Some of these results are doubtful; see the notes after them.", "structure": {"cell": {"a": 6.549, "b": 7.064, "c": 6.699, "alpha": 67.87, "beta": 65.59, "gamma": 63.61}, "sites": [["Ag", "1a", 0, 0, 0], ["Ag", "1a", 0.4532, 0.5081, 0.5419], ["Hg", "1a", 0.157, 0.4232, 0.2015], ["Au", "1a", 0.6502, 0.9389, 0.6941], ["Cl", "1a", 0.0247, 0.7131, 0.7851], ["Cl", "1a", 0.2693, 0.184, 0.6177], ["Cl", "1a", 0.3677, 0.6582, 0.1336], ["Cl", "1a", 0.5846, 0.1817, 0.9141], ["Cl", "1a", 0.7224, 0.7291, 0.4421], ["Cl", "1a", 0.9057, 0.2276, 0.277]], "relaxed_in": "r²SCAN+rVV10", "starting_structure": "a calculated one from the Alexandria database"}, "values": {"neel_temperature_K": null}, "ground_state": {"method": "r²SCAN+rVV10", "program": "dft", "energy_above_hull_meV_per_atom": 59, "magnetic_order": "antiferromagnetic"}, "notes_on_the_results": {"notes": ["The fit is too poor for any of the figures below to be given as a value. Such a misfit comes from couplings of more than two spins, from orbitals that are filled differently in different orders, or from longer couplings than could be fitted.", "They are fitted to E = −Σ J e·e over pairs of unit vectors, so a positive J favours parallel spins. There are 6 couplings, out to 7.7 Å, which take in those of longer bonds. Of the couplings, 5 are too small to tell from none, and taken as none. The fit misses the energies by 0.70 meV per spin, where those energies span 3.5 meV per spin. The spins are Au 1.0 μB, by the orders' net moments.", "The chief couplings in meV, each with the first atom's number of such neighbours and how their spins lie: Au–Au −1.03 (2 at 7.18 Å, opposed).", "All of one atom's couplings add up to: Au +2.06 meV. In such a sum each counts as positive where it favours this order. In the model, parallel spins lie 2.1 meV per spin above this order, with the structure held.", "In the model this order is stable against every small turn, so no spiral, canting or other order lies lower.", "In a classical Monte Carlo (UppASD) it orders at 0.26 K, against 8.0 K in mean field. Its couplings of over a twentieth of the strongest join the spins only into chains. The Monte Carlo's figure then rests on what little holds the order together, and on the shape of the sample that was simulated, so it isn't given as a value. Whether and where the real crystal orders would also depend on quantum fluctuations and on the anisotropy, which is left out. The Curie–Weiss temperature is −8.0 K for these classical spins.", "Magnons, by UppASD's linear spin-wave theory without anisotropy: their band is 4.1 meV wide, and long waves travel at 4.5 km/s in the fastest direction. The long waves' speed in the slowest direction couldn't be settled.", "The remaining notes are on the crystal's structure and ground state.", "The crystal's relaxation moved far from the starting structure."]}, "run_times": {"this_property": ["r²SCAN+rVV10 single point, 18 runs (spin-polarised): from 27 s (20 atoms, 40 k-points) to 2.4 min (40 atoms, 24 k-points) on 16 vCPUs, summing to 17 min.", "UppASD, classical Heisenberg Monte Carlo temperature scan with the model's ground state and spin waves (2 spins and 2 couplings per cell, supercells of some thousands of spins): 23 s on 16 vCPUs (AMD EPYC).", "Together these used 4.6 vCPU-hours."]}}